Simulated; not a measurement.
{"formula": "YScC", "space_group": "C2/m", "property": "orbital make-up of the electronic states", "method": {"name": "r²SCAN+rVV10, with Löwdin's projections of the states", "program": "our DFT code", "known_error": "In our tests on 61 crystals, our DFT code and VASP agreed within 0.05 eV on a centre and 1 point on a share nine times in ten, but another choice of orbitals often changes a share by 10 to 60% of itself, and typically moves a centre by 0.1 eV, or by 0.3 for an early metal's d and 0.7 for a metal's p."}, "notes": ["Our DFT code projects the states on free atoms' orbitals, made orthogonal by Löwdin's method, and our own script averages over energy, so counts and shares are approximate.", "A shell's centre is the mean energy of the middle 80% of its filled states, over all its element's atoms, and its marks are the means around their 10% and 90% points. Its count includes its share of the bonds, so a formally empty shell has one too.", "Energies are from the Fermi level, and states are counted down to −17 eV. A shell may have gaps between its marks, so its centre is a mean and needn't be a level. Weight in a distant band can pull a mark far out, and the centre too.", "Densities of states are of both spins, and are converged to about 5%, except beside narrow peaks and in dips. Those at the Fermi level are averaged over about 0.1 eV, so beside a steep edge they take in its tail.", "The rest of the states lies in shells that aren't named, such as most elements' outer s, or in no orbital, as between the atoms. Most metals' empty p shells aren't projected on, so their neighbours' counts and shares take in part of that weight.", "The d shells of Y and Sc are wide enough to take in part of the neighbours' states, so their weight in the filled states and at the Fermi level can be too high."], "caution": "The crystal's structure or ground state is in some doubt; see the notes after the results.", "values": {"filled_shells": {"Y 4d": {"electrons_per_atom": 1.9, "centre_eV": null, "lower_mark_eV": null, "upper_mark_eV": -0.3}, "Sc 3d": {"electrons_per_atom": 1.6, "centre_eV": -1.89, "lower_mark_eV": null, "upper_mark_eV": -0.4}, "C 2p": {"electrons_per_atom": 3.5, "centre_eV": -2.24, "lower_mark_eV": -3.4, "upper_mark_eV": -1.3}}, "states_at_the_fermi_level_per_eV_per_atom": 0.46, "mean_states_per_eV_per_atom_in_ranges_from_the_fermi_level": {"−1.5 to 0 eV": 0.45, "−0.3 to 0 eV": 0.36, "0 to 0.3 eV": 0.62, "0 to 1.5 eV": 0.73}, "shares_at_the_fermi_level_percent": {"Y 4d": 48, "Sc 3d": 37, "C 2p": 4, "the rest": 11}, "states_at_the_fermi_level_per_eV_per_atom_of_its_element": {"Y 4d": 0.65, "Sc 3d": 0.5, "C 2p": 0.053}}, "structure": {"cell": {"a": 11.889, "b": 3.486, "c": 5.985, "beta": 101.7}, "sites": [["Y", "4i", 0.1319, 0, 0.366], ["Sc", "4i", 0.352, 0, 0.1229], ["C", "4i", 0.2466, 0, 0.76]], "relaxed_in": "r²SCAN+rVV10", "starting_structure": "a calculated one from the Alexandria database"}, "ground_state": {"method": "r²SCAN+rVV10", "program": "our DFT code", "energy_above_hull_meV_per_atom": 12, "magnetic_order": "ferromagnetic", "kind_of_order_is_decided_in_this_method": false}, "notes_on_the_results": {"notes": ["Part of Y 4d lies far down, among the s bands, which pull its lower mark down to −7.0 eV, and can pull its centre too, which comes out at −1.98 eV, so neither is given as a value.", "Part of Sc 3d lies far down, among the s bands, which pull its lower mark down to −6.3 eV, so that isn't given as a value.", "Within 1.5 eV of the Fermi level the density of states, per eV and atom and averaged over about 0.1 eV, is highest (0.96) at the lower end of that range. Within 1.5 eV of the Fermi level it is lowest (0.14) at −1.35 eV.", "The remaining notes are on the crystal's structure and ground state.", "The magnetic order is undecided, since no order with opposed spins was tried. DFT often gives a metal weak moments that the real one lacks, so this one's may not be real."]}, "run_times": {"this_property": ["Our DFT code, r²SCAN+rVV10 single point with density of states (6 atoms, 726 k-points, 4,400-point k-mesh for the density of states, spin-polarised): 90 s on 16 vCPUs (AMD EPYC)."]}}